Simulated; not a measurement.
{"formula": "MoO3", "space_group": "Pnma", "property": "a calculation that gave no result", "of": {"calculation": "full electron–phonon transport", "settings": {"carriers": "electrons"}}, "method": {"name": "An attempt at the Boltzmann equation with all phonons and electron–phonon matrix elements in PBEsol at the structure given", "program": "ABINIT 10.8.3, and our DFT code for HSE06's bands"}, "notes": ["The remaining notes are on the crystal's structure and ground state.", "A real form can lie above another if it is made at high pressure or temperature. DFT can also misrank two forms, as r²SCAN puts rutile above anatase, and hcp Co above bcc.", "The gap in r²SCAN+rVV10 is typically 20 to 30% too narrow, by our tests."], "caution": "The crystal's structure or ground state is in some doubt; see the notes after the results.", "structure": {"cell": {"a": 13.767, "b": 3.677, "c": 3.906}, "sites": [["Mo", "4c", 0.105, 0.25, 0.0779], ["O", "4c", 0.0889, 0.25, 0.5206], ["O", "4c", 0.2256, 0.25, 0.0345], ["O", "4c", 0.4338, 0.25, 0.4999]], "relaxed_in": "r²SCAN+rVV10", "starting_structure": "a measured one from the Crystallography Open Database"}, "ground_state": {"method": "r²SCAN+rVV10", "program": "our DFT code", "energy_above_hull_meV_per_atom": 24, "magnetic_order": "none"}, "notes_on_the_results": {"notes": ["It was stopped before it finished.", "The remaining notes are on the crystal's structure and ground state.", "The crystal lies 24 meV per atom above another structure of this formula, in space group P2_1/c."]}, "run_times": {"this_calculation": ["ABINIT, PBEsol search for band valleys with its ground state (16 atoms, bands with spin–orbit coupling): 2.7 h on 32 vCPUs (AMD EPYC).", "ABINIT, PBEsol DFPT electron–phonon coupling with its ground state and iterative Boltzmann mobilities, unfinished (16 atoms, 40-point q-mesh, bands with spin–orbit coupling): 17 h on 60 vCPUs (AMD EPYC)."]}}